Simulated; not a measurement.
{"material": "amorphous As₄₄Ge₁₁Te₄₅", "family": "chalcogenide glasses", "design": {"Ge": 11, "As": 44, "Sb": 0, "Si": 0, "Ga": 0, "chalcogens": {"Te": 100}}, "nominal_atomic_percent": {"As": 44, "Ge": 11, "Te": 45.0}, "method": "A learned potential (a NEP fitted to r²SCAN-D3) cooled 16 melts of about 400 atoms from 1400 K at 0.5 K/ps in LAMMPS. The melts were cooled under 0.1 GPa, which was then released. The densities and neighbours are the potential's, at 300 K, over the 16 that stayed amorphous. The mean coordination counts an atom's neighbours, which lie within 1.18 times the sum of the covalent radii. The neighbours are counted in the same way. The rest are means over small cells, which the potential quenched faster. r²SCAN-D3 in the DFT code relaxed the atoms without spin, in a cell whose volume the potential had set, and HSE06 was run on the result. A gap lies between a cell's highest filled and lowest empty levels at Γ. The gap without tail states leaves about four orbitals per hundred atoms out of each band. The formation energy is from the elements' crystals, with no correction. The quench is many orders of magnitude faster than any real melt's, and the glass has no hydrogen or pores, so a deposited film may be denser or lighter. This composition may crystallise or unmix when it is really melted. In tests r²SCAN-D3 lowered the potential's resting cells by 20 to 75 meV/atom, so the potential's structures are approximate.", "check_against_measurements": {"summary": "This method's density was compared with 44 bulk chalcogenide glasses. It was 5% low on average and 12% low at worst, and a change between any two was off by 4.4% (root mean square). Between like glasses of one series it did no better than keeping the volume of an atom constant. The error follows the composition, for a reason that is unchecked. Ge–As–Se glasses with at most 25% Ge and at least 60% Se were 6 to 10% too light and GeS₂ 12%, while selenides with 33 to 40% Ge were within 2%, glasses with Ga within about 3%, and tellurides 0 to 5% too light. The number density is the same quantity over the known mean mass, so it has the same errors. No deposited film was compared, and nor was any gap, formation energy or coordination number.", "properties": {"density": {"bar": "met", "least_change_taken_as_resolved": "13%"}, "number density": {"bar": "met", "least_change_taken_as_resolved": "13%"}}}, "density_g_per_cm3": {"mean": 5.16, "standard_error": 0.006}, "atoms_per_nm3": {"mean": 31.589, "standard_error": 0.036}, "mean_coordination": {"mean": 2.731, "standard_error": 0.005}, "formation_energy_ev_per_atom": {"mean": 0.098, "standard_error": 0.004}, "r2scan_gap_ev": {"mean": 0.552, "standard_error": 0.094}, "r2scan_gap_without_tail_states_ev": {"mean": 1.082, "standard_error": 0.027}, "hse06_gap_ev": {"mean": 0.804, "standard_error": 0.131}, "hse06_gap_without_tail_states_ev": {"mean": 1.423, "standard_error": 0.032}, "each_glass_density_g_per_cm3": [5.133, 5.147, 5.176, 5.157, 5.151, 5.161, 5.132, 5.161, 5.228, 5.143, 5.143, 5.172, 5.184, 5.16, 5.164, 5.152], "neighbours": {"As": {"As": {"number": 1.648, "distance_angstrom": 2.512}, "Ge": {"number": 0.336, "distance_angstrom": 2.49}, "Te": {"number": 1.057, "distance_angstrom": 2.676}}, "Ge": {"As": {"number": 1.342, "distance_angstrom": 2.49}, "Ge": {"number": 0.085, "distance_angstrom": 2.527}, "Te": {"number": 2.537, "distance_angstrom": 2.646}}, "Te": {"As": {"number": 1.033, "distance_angstrom": 2.676}, "Ge": {"number": 0.62, "distance_angstrom": 2.646}, "Te": {"number": 0.474, "distance_angstrom": 2.901}}}, "small_cells": {"asked": 6, "relaxed": 6, "with_hse06": 6, "whose_relaxation_ended_early": 0, "with_crystalline_order": 0}, "run_times": ["a learned potential's quench at 0.5 K/ps in LAMMPS, 4 melts to a run, 4 runs (400 atoms): 6,968 to 7,817 s each on 4 vCPUs (AMD EPYC).", "a learned potential's quench of 6 small cells in LAMMPS (82 atoms): 326 s on 4 vCPUs (AMD EPYC).", "r²SCAN-D3 relaxation, 6 runs (81 to 82 atoms): 210 to 487 s each on 16 vCPUs (AMD EPYC, Intel Xeon).", "r²SCAN-D3 single point, 6 runs (81 to 82 atoms): 12 to 17 s each on 16 vCPUs (AMD EPYC, Intel Xeon).", "HSE06 single point, 6 runs (81 to 82 atoms): 49 to 57 s each on 16 vCPUs (AMD EPYC, Intel Xeon)."]}